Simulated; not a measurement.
{"step": "SiH3Cl* → SiH3* + Cl*", "covered_by": "O*, 16 in the cell, or 12.9 a nm²", "face": "tetragonal WSi₂(112)", "about": "Part of a network of reactions for the thermal atomic layer deposition of WSi2 on itself. The slab was cut from the crystal at rev-vdW-DF2's lattice (a = 3.226, c = 7.858 Å), and is 8.4 Å thick, with its lowest 57% of atoms held and Si outermost. In rev-vdW-DF2 it had the lowest surface energy of 19 endings of 9 low-index faces that aren't polar, each in its smallest cell, at chemical potentials midway between those of the film's equilibria with its two neighbouring solids. In rev-vdW-DF2's tests of this slab with Cl, CO and an adatom, a finer k-mesh than the energies' moved an energy of adsorption by up to 0.005 eV (0.3%), a wider cell (where the site was the same) by 0.04 eV (2.4%), and more held layers by 0.09 eV (5.5%), where the percentages are of those energies' mean size. Its outer atoms shift off their symmetric places, in patterns that lie within 0.02 eV a cell of one another. The film is taken to be this form of the crystal, though it may grow in another, or be amorphous.", "method": "Plane-wave PAW DFT in our DFT code. rev-vdW-DF2 made the structures and vibrations, from starts that learned potentials proposed, and r²SCAN+rVV10, optB88-vdW and RPBE are single points on those structures. optB88-vdW is close kin to rev-vdW-DF2, so their agreement shows little. RPBE has no dispersion, so it binds large fragments too weakly, to the slab and to each other. A star marks what is adsorbed. Energies are electronic, with no zero-point energy unless they say so. PET-MAD ran with D3 dispersion. The slab is W24Si60, with its lowest 48 atoms held, in a cell of 1.24 nm² by 25 Å, with a dipole correction. Its k-mesh is 2×2 shifted for structures and 3×3 for energies, which are extrapolated from a Gaussian smearing of 0.2 eV. Each energy had a search for lower electronic states. rev-vdW-DF2's also tested for a magnet, and the other methods have spin only where it found one. In a bond or a structure the slab's atoms are marked (s) and the layer's (l), and z is from the slab's highest atom under the layer alone. Atoms count as bonded within 1.22 times the sum of their covalent radii plus 0.1 Å, and hollows of different stacking aren't told apart. Wavenumbers are with the slab held still, so by the reduced mass the stretch of a bond to one of its atoms is too low, by up to about half where that atom is much the lighter. The layer is held still too, so the stretch of a heavy atom's bond to one of its light atoms can be several times too low. The layer's copies are spectators, and whatever the equation names is added to them. Every structure has that same count, which stay whole on the slab but are arranged anew, and its energy is taken against the layer alone, as its own search arranged it, which needn't be the lowest way. What is added can squeeze the spectators into the rest of a small cell, which can cost more than on a wide face at this coverage. Only a metal atom that is added, bare or in a complex, may bond to spectators, and not if one of its ligands is their like. Any other bond to one counts as another species, and so as another step. Whether such a layer would form, or last at a process's temperature, isn't tested here. Each reactant and product is at its lowest found, in a cell of its own with the whole layer. But SiH3Cl* was sought by landing the free molecule, so a lower form may lie behind a barrier. A path may pass through such a form, and the values still count from the given one.", "the_layer_alone_in_rev-vdW-DF2": {"copies_by_their_bonds": {"O to 2 Si": 12, "O to 2 Si and 1 W": 3, "O to 1 Si and 1 W": 1}, "copies_under_a_slab_atom": 3, "it_rebuilds_the_face": "It moves atoms of the slab by up to about 1.7 Å."}, "search": "The learned potential PET-MAD began 36 scans and 80 guesses with the bonds half made, tried tops in 112 further arrangements of the spectators, and refined the lowest. DFT tried 2 of its lowest paths, and a lower one may exist. Moves between sites, of the spectators too, are taken to be faster than the step.", "known_errors": ["Against 15 barriers of small molecules on Ru, Rh, Ir and NiAl, derived from measurements (three are those of functionals that match molecular beams, one of them RPBE), the mean absolute error was 0.41 eV (46% of the mean size) in rev-vdW-DF2, 0.50 (55%) in r²SCAN+rVV10, 0.35 (39%) in optB88-vdW and 0.16 (18%) in RPBE. On average rev-vdW-DF2 put the 7 from the gas 0.56 eV (77%) too low, the 5 splittings on the surface 0.29 eV (31%) too low and the 3 recombinations 0.28 eV (22%) too high. In rev-vdW-DF2, 29 differences between them of over 0.2 eV (0.87 on average) were 58% off, and 86% had the right sign. So rev-vdW-DF2 missed our pass mark (0.2 eV and 25%, with differences under 50% off and 85% right in sign). RPBE met it. Trends between faces are barely tested. No measured case had a halogen, a precursor or a large ligand, or was on Mo or a silicide.", "That check is of clean faces. Among spectators only two values were checked, water's binding among O on Ru and CO's barrier to burning among O on Rh (with 0.44 of a layer, against the measured 0.5), and the mean absolute error was 0.18 eV (20% of the mean size) in rev-vdW-DF2, 0.33 (37%) in r²SCAN+rVV10, 0.18 (21%) in optB88-vdW and 0.27 (30%) in RPBE. These are too few for a pass.", "A lower arrangement may exist. A fragment that is no step's reactant has seldom had such a start.", "Of 161 random states and tops on covered faces, a search twice as long from another seed found one lower by over 0.1 eV for 29 (18%), by 1.12 eV at most, and only a higher one for 25. It found one for 1 of the 2 that had none.", "In 14 random cases with no spin in the narrower cells, VASP's r²SCAN+rVV10 gave the saddles' heights over their two ends within 0.008 eV of this program's on average (1.0% of their mean size), and 0.04 eV at worst."], "outcome": "The top is a saddle that was converged on DFT's forces, with a negative curvature along its mode. DFT relaxations from its two sides gave the structures before and after it. Those could stop at 0.05 eV/Å, so either may be a shelf and no true minimum.", "top_above_the_reactants_eV": {"covered": {"rev-vdW-DF2": 1.64, "r²SCAN+rVV10": 1.61, "optB88-vdW": 1.6, "RPBE": 1.94, "range": "0.34 eV, 20% of their mean size (0.04 eV without RPBE)"}, "clean": {"rev-vdW-DF2": 0.27, "r²SCAN+rVV10": 0.32, "optB88-vdW": 0.34, "RPBE": 0.45}}, "top_above_the_free_molecule_eV": {"covered": {"rev-vdW-DF2": 1.15, "r²SCAN+rVV10": 1.12, "optB88-vdW": 1.0, "RPBE": 2.1, "range": "1.10 eV, 82% of their mean size (0.15 eV without RPBE)", "signs": "agree"}, "clean": {"rev-vdW-DF2": -0.07, "r²SCAN+rVV10": -0.03, "optB88-vdW": -0.06, "RPBE": 0.6}}, "top_above_the_products_eV": {"covered": {"rev-vdW-DF2": 2.03, "r²SCAN+rVV10": 2.08, "optB88-vdW": 2.1, "RPBE": 2.08, "range": "0.07 eV, 3% of their mean size (0.07 eV without RPBE)"}, "clean": {"rev-vdW-DF2": 1.54, "r²SCAN+rVV10": 1.74, "optB88-vdW": 1.6, "RPBE": 1.76}}, "reaction_energy_eV": {"covered": {"rev-vdW-DF2": -0.39, "r²SCAN+rVV10": -0.47, "optB88-vdW": -0.5, "RPBE": -0.14, "range": "0.36 eV, 96% of their mean size (0.11 eV without RPBE)", "signs": "agree"}, "clean": {"rev-vdW-DF2": -1.28, "r²SCAN+rVV10": -1.43, "optB88-vdW": -1.26, "RPBE": -1.3}}, "rise_of_the_top_from_the_clean_face_eV": {"rev-vdW-DF2": 1.22, "r²SCAN+rVV10": 1.15, "optB88-vdW": 1.06, "RPBE": 1.51, "range": "0.45 eV, 36% of their mean size (0.16 eV without RPBE)", "signs": "agree"}, "rates": {"about": "By transition-state theory, at kT/h over the highest in free energy of the top and the two sides, with no tunnelling, diffusion or count of equivalent paths. Where two fragments meet, a constant is per site, and is to be multiplied by both coverages. The adsorbate's atoms vibrate harmonically on a rigid slab, with imaginary modes and those under 50 cm⁻¹ raised to that, which understates the entropy of what is loosely bound. They leave out the layer's own vibrations and the entropy of its arrangements.", "°C": [200, 300, 400], "forward": {"rev-vdW-DF2_zero_point_change_to_the_top_eV": -0.04, "rev-vdW-DF2_prefactor_over_the_top_at_300_°C_per_s": "6.0e+11", "log10_rate_constant_per_s": {"rev-vdW-DF2": [-5.3, -2.3, -0.2], "r²SCAN+rVV10": [-4.9, -2.0, 0.1], "optB88-vdW": [-4.9, -1.9, 0.1], "RPBE": [-8.6, -5.0, -2.5], "range": [3.7, 3.1, 2.6], "range_without_RPBE": [0.4, 0.4, 0.3]}}, "backward": {"rev-vdW-DF2_zero_point_change_to_the_top_eV": -0.01, "rev-vdW-DF2_prefactor_over_the_top_at_300_°C_per_s": "1.2e+13", "log10_rate_constant_per_s": {"rev-vdW-DF2": [-8.5, -4.7, -2.0], "r²SCAN+rVV10": [-9.0, -5.1, -2.4], "optB88-vdW": [-9.3, -5.3, -2.6], "RPBE": [-9.0, -5.1, -2.4], "range": [0.8, 0.6, 0.6], "range_without_RPBE": [0.8, 0.6, 0.6]}}, "from_the_gas": {"about": "Of an ideal gas that is trapped at every collision, and then either leaves or takes this step, on 15 sites a nm². It assumes a free way to where the path begins, which may be a ready hole in the layer, so the real chance may be orders of magnitude lower.", "collisions_per_site_and_s_at_10_Pa": [9900.0, 9000.0, 8300.0], "log10_chance_per_collision_if_the_way_in_is_free": {"rev-vdW-DF2": [-16.4, -14.1, -12.4], "r²SCAN+rVV10": [-16.0, -13.8, -12.2], "optB88-vdW": [-14.8, -12.8, -11.3], "RPBE": [-26.5, -22.5, -19.6], "range": [11.7, 9.7, 8.3], "range_without_RPBE": [1.6, 1.3, 1.1]}}}, "in_rev-vdW-DF2": {"apart": {"SiH3Cl*": "Cl to 1 Si", "Cl*": "Cl to 1 Si", "SiH3*": "Si to 1 Si"}, "along_the_path": {"before": {"eV_against_the_top_on_the_structures_mesh": -1.53, "parting_Si1–Cl5_Å": 2.07, "bonded": "no bond to the slab"}, "top": {"eV_against_the_top_on_the_structures_mesh": 0.0, "parting_Si1–Cl5_Å": 2.73, "bonded": "Si to 1 Si; Cl to 1 Si"}, "after": {"eV_against_the_top_on_the_structures_mesh": -0.71, "parting_Si1–Cl5_Å": 3.42, "bonded": "Si to 1 Si; Cl to 1 Si"}}, "at_the_top": {"bonds_to_the_slab_Å": {"Si1–Si(s)": [2.88], "Cl5–Si(s)": [2.17]}, "own_bonds_Å": {"Si1–H2": 1.49, "Si1–H3": 1.49, "Si1–H4": 1.48}, "bader_charge_e": -0.33, "bader_charges_e": {"Si1": 2.2, "H2": -0.61, "H3": -0.61, "H4": -0.62, "Cl5": -0.69}, "work_function_eV": {"the_layer_alone": 5.9, "with_it": 5.62}, "moment_of_the_cell_μB": 0.58, "wavenumbers_cm-1": "150i 92 115 132 148 237 269 437 480 771 892 937 2138 2189 2227", "to_the_nearest_spectators_Å": ["H3–O(l) 2.42", "Si1–O(l) 2.75", "Cl5–O(l) 2.83"], "structure_Å": "Si1 0.00 0.00 2.61; H2 0.23 1.29 3.31; H3 1.27 -0.76 2.41; H4 -0.99 -0.88 3.27; Cl5 -2.37 1.16 1.94; Si(s) 0.94 1.22 0.18; Si(s) -3.38 1.21 0.02; O(l) 1.83 -2.37 0.69; O(l) -1.03 -1.57 0.60; O(l) -4.91 1.38 0.70"}}, "notes": ["SiH3Cl* is bound differently on the clean face (no bond to the slab), so the two faces' values are of unlike states.", "The top's structure and vibrations were found without spin. Its single point has spin, which lowers it by 0.02 eV in rev-vdW-DF2.", "In RPBE the reactant lies above the free molecule at this structure, so barriers and rates from that state mean little there."], "doubts": ["Some of these results are doubtful; see the notes after them."], "notes_on_the_results": {"doubts": ["SiH3Cl*, with the layer, moves an atom of the slab by about 1.68 Å, so it doesn't simply lie on the face as that was cut.", "On PET-MAD 14 of 112 starts of SiH3Cl* broke up, so it may split where it reaches the slab, as most of those starts put it in a ready hole in the layer. Its state is only the lowest that stayed whole.", "Cl*, with the layer, moves an atom of the slab by about 1.63 Å, so it doesn't simply lie on the face as that was cut.", "SiH3*, with the layer, moves an atom of the slab by about 1.69 Å, so it doesn't simply lie on the face as that was cut.", "In rev-vdW-DF2 2 of 3 starts of SiH3* on the clean face didn't stay as they were. The lowest of those became SiH2* + H*, 0.44 eV below the given state, which may be short-lived.", "The top, with the layer, moves an atom of the slab by about 1.84 Å, so it doesn't simply lie on the face as that was cut."]}, "run_times": ["a search for a fragment's layers with the learned potential PET-MAD (113 atoms): 4,256 s on 16 vCPUs (AMD EPYC).", "anneals by molecular dynamics, and relaxations with a learned potential, and not DFT (100 atoms): 118 s on one shared H100.", "relaxations with a learned potential, and not DFT (100 atoms): 2 s on one shared H100.", "rev-vdW-DF2 relaxation of a slab in our DFT code, 3 runs (100 atoms): 112 to 142 s each on 16 vCPUs (AMD EPYC, Intel Xeon).", "rev-vdW-DF2 single point on a slab in our DFT code, with a search for lower electronic states, 3 runs (100 to 105 atoms): 46 to 695 s each on 16 vCPUs (AMD EPYC, Intel Xeon).", "a search for a fragment's poses with the learned potential PET-MAD (89 atoms): 133 s on 16 vCPUs (AMD EPYC).", "a search for a step's saddles with the learned potential PET-MAD, 2 runs (89 to 105 atoms): 1,237 to 2,953 s each on 16 vCPUs (AMD EPYC).", "a search for a fragment's poses among spectators with the learned potential PET-MAD (105 atoms): 882 s on 16 vCPUs (AMD EPYC).", "rev-vdW-DF2 search for a saddle and its ends in our DFT code, with the learned potential PET-MAD choosing the steps (105 atoms): 786 s on 16 vCPUs (AMD EPYC).", "r²SCAN+rVV10 single point on a slab in our DFT code, with a search for lower electronic states (100 atoms): 146 s on 16 vCPUs (AMD EPYC).", "optB88-vdW single point on a slab in our DFT code, with a search for lower electronic states (100 atoms): 60 s on 16 vCPUs (AMD EPYC).", "RPBE single point on a slab in our DFT code, with a search for lower electronic states (100 atoms): 41 s on 16 vCPUs (AMD EPYC).", "r²SCAN+rVV10 single point on a slab in our DFT code, with a search for lower electronic states (105 atoms): 504 s on 32 vCPUs (AMD EPYC).", "optB88-vdW single point on a slab in our DFT code, with a search for lower electronic states (105 atoms): 191 s on 32 vCPUs (AMD EPYC).", "RPBE single point on a slab in our DFT code, with a search for lower electronic states (105 atoms): 130 s on 32 vCPUs (AMD EPYC).", "rev-vdW-DF2 force constants of an adsorbate by finite differences in our DFT code (105 atoms): 349 s on 16 vCPUs (AMD EPYC)."]}